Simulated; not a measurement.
{"formula": "Mn3Fe2V(PO4)6", "space_group": "P1", "property": "band gap and magnetic moments under pressure", "method": {"name": "r²SCAN+U (U = 1.7 eV on Mn, 2.5 eV on Fe and 1 eV on V), from cells of slightly less and more volume with the shape and atoms relaxed, at 0 K", "program": "dft", "known_error": "In our tests of r²SCAN on nine mostly stiff crystals without moments, the gap's dE/d ln V was on average 1.0 eV from the measured one and its dE/dP 7 meV per GPa, though a soft crystal's error per GPa can be many times that, and those tests say nothing of a magnet's slopes."}, "notes": ["The remaining notes are on the crystal's structure and ground state.", "In our tests on oxides, the gap in r²SCAN with a U missed measured ones by 0.5 eV on average, and was about as often too wide as too narrow.", "r²SCAN+U can choose the wrong magnetic order, or give one to a crystal that really has none.", "With a U, an order of the d orbitals can distort a crystal far more than it really does."], "caution": "Some of these results are doubtful; see the notes after them.", "structure": {"cell": {"a": 8.234, "b": 8.437, "c": 8.532, "alpha": 60.41, "beta": 61.29, "gamma": 89.98}, "sites": [["Mn", "1a", 0, 0, 0], ["Mn", "1a", 0.1443, 0.7119, 0.577], ["Mn", "1a", 0.5019, 0.5026, 0.992], ["Fe", "1a", 0.07, 0.3578, 0.2836], ["Fe", "1a", 0.5725, 0.8572, 0.2841], ["V", "1a", 0.6417, 0.2176, 0.57], ["P", "1a", 0.3064, 0.3906, 0.5068], ["P", "1a", 0.3195, 0.8162, 0.7887], ["P", "1a", 0.3341, 0.1141, 0.0629], ["P", "1a", 0.8235, 0.3129, 0.0801], ["P", "1a", 0.8237, 0.8981, 0.7845], ["P", "1a", 0.8257, 0.6145, 0.4844], ["O", "1a", 0.0054, 0.4682, 0.8784], ["O", "1a", 0.0088, 0.8682, 0.6528], ["O", "1a", 0.0135, 0.6698, 0.4633], ["O", "1a", 0.1331, 0.8548, 0.9078], ["O", "1a", 0.1363, 0.2327, 0.733], ["O", "1a", 0.1413, 0.0365, 0.1016], ["O", "1a", 0.2707, 0.401, 0.3433], ["O", "1a", 0.3047, 0.6212, 0.9662], ["O", "1a", 0.3089, 0.2797, 0.0953], ["O", "1a", 0.3341, 0.5872, 0.4774], ["O", "1a", 0.3389, 0.8045, 0.6057], ["O", "1a", 0.3736, 0.96, 0.222], ["O", "1a", 0.5016, 0.3526, 0.4654], ["O", "1a", 0.5021, 0.9747, 0.6758], ["O", "1a", 0.5073, 0.1894, 0.8343], ["O", "1a", 0.6341, 0.3459, 0.103], ["O", "1a", 0.6397, 0.7355, 0.9145], ["O", "1a", 0.642, 0.5691, 0.6854], ["O", "1a", 0.8103, 0.1145, 0.1073], ["O", "1a", 0.8143, 0.7779, 0.2942], ["O", "1a", 0.8137, 0.9221, 0.9586], ["O", "1a", 0.8282, 0.0949, 0.617], ["O", "1a", 0.8304, 0.2831, 0.2725], ["O", "1a", 0.8357, 0.4454, 0.4556]], "relaxed_in": "r²SCAN+U (U = 1.7 eV on Mn, 2.5 eV on Fe and 1 eV on V)", "starting_structure": "a calculated one from the Materials Project"}, "values": {"gap_slope_with_pressure_meV_per_GPa": -2.0, "gap_slope_with_log_volume_eV": 0.26, "least_direct_gap_slope_with_log_volume_eV": null, "log_moment_slope_with_log_volume": 0.18, "hydrostatic_bulk_modulus_GPa": 134}, "ground_state": {"method": "r²SCAN+U", "program": "dft", "energy_above_hull_meV_per_atom": 68, "band_gap_eV": 0.59, "magnetic_order": "ferromagnetic", "kind_of_order_is_decided_in_this_method": false}, "notes_on_the_results": {"notes": ["With 2% less and more volume (steps of 0.02 in ln V), and the shape and atoms relaxed, in the same magnetic order, the pressure changes by +2.85 and −2.52 GPa, which is a bulk modulus of 134 GPa. Each 1% of volume changes a by 0.25%, b by 0.26% and c by 0.29%, and the angles too.", "The r²SCAN+U gap changes by −5 meV when squeezed and by +5 meV when stretched, so dE/d ln V is 0.26 eV and dE/dP is −2.0 meV per GPa.", "The least direct gap changes by +44 meV when squeezed and by −53 meV when stretched. Those make no single slope. The squeezed side alone gives a dE/d ln V of −2.20 eV and the stretched side −2.65, and neither counts as a result.", "The integral of the spin density's size, which is 0.58 μB per atom, changes by −0.35% when squeezed and by +0.39% when stretched, so d ln m/d ln V is 0.18. The net moment doesn't change.", "A slope of under 1 eV in the volume is within the method's error, so even its sign is unsure.", "The remaining notes are on the crystal's structure and ground state.", "The crystal's relaxation began in space group R3 with 36 atoms in the primitive cell, and didn't keep that symmetry.", "The magnetic order is undecided, since the lowest states are too close to rank with confidence.", "The gap depends on the order: in r²SCAN+U and on the same k-points, another state, with opposed spins and no net moment, has a gap that is 0.17 eV wider."]}, "run_times": {"this_property": ["r²SCAN+U relaxation in a fixed cell, 11 runs (36 atoms, 5×5×5 k-mesh, spin-polarised): from 4.3 min (5 steps) to 20 min (10 steps) on 16 vCPUs, summing to 2.2 h.", "r²SCAN+U single point with band energies, 3 runs (36 atoms, 5×5×5 k-mesh, bands at 51 k-points, spin-polarised): 97 s to 3.0 min each on 16 vCPUs, summing to 6.9 min.", "Together these used 37 vCPU-hours."]}}